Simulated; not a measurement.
{"formula": "GeNF", "space_group": "Cmc2_1", "property": "piezoelectric response", "method": {"name": "r²SCAN+rVV10, from the Berry phases and stresses of strained cells, the Born charges and the vibrations at Γ, at 0 K, with the response to a field in r²SCAN", "program": "dft", "known_error": "In our tests of r²SCAN on three crystals like wurtzite, d₃₃ was 2 to 20% from the measured one, and a soft crystal's coefficients, or those whose electrons' and atoms' parts largely cancel, can be much further off."}, "notes": ["The coefficients are the independent ones of one domain, in Voigt's notation, with x along a and y in the plane of a and b. e is for a held strain, and d for a free crystal. Both change sign in the inverted crystal.", "The remaining notes are on the crystal's structure and ground state.", "The gap in r²SCAN+rVV10 is typically 20 to 30% too narrow, by our tests."], "caution": "The crystal's structure or ground state is in some doubt; see the notes after the results.", "structure": {"cell": {"a": 3.056, "b": 9.644, "c": 5.147}, "sites": [["Ge", "4a", 0, 0.1917, 0], ["N", "4a", 0, 0.2692, 0.3258], ["F", "4a", 0, 0.0159, 0.0668]], "relaxed_in": "r²SCAN+rVV10", "starting_structure": "a calculated one from the Alexandria database"}, "values": {"largest_longitudinal_e_C_per_m2": null, "largest_longitudinal_d_pC_per_N": null, "largest_shear_d_pC_per_N": null, "size_of_hydrostatic_d_pC_per_N": null, "largest_longitudinal_g_mV_m_per_N": null, "largest_thickness_coupling_k2_percent": null, "largest_shear_thickness_coupling_k2_percent": null, "largest_clamped_film_e31f_C_per_m2": null, "largest_harvesting_figure_GPa": null, "e_C_per_m2": null, "d_pC_per_N": null}, "ground_state": {"method": "r²SCAN+rVV10", "program": "dft", "energy_above_hull_meV_per_atom": 29, "magnetic_order": "none"}, "notes_on_the_results": {"notes": ["No reliable coefficients were found. With the atoms free, the lowest eigenvalue of the elastic constants, which counts a shear's constant twice, is −23.9 GPa, and still −12.6 GPa with the vibrations and strains stiffened by their likely error, so in this method the structure is mechanically unstable. The lowest eigenvalue belongs to the strain ε₆, with x along a and y in the plane of a and b. What the strained cells gave in r²SCAN+rVV10 follows. Those numbers are for a cell that is held in this shape, and don't count as results. Elastic constants, with the atoms free and no field: C₁₁ = 355, C₁₂ = 12.1, C₁₃ = 78.7, C₂₂ = 53.4, C₂₃ = 27.6, C₃₃ = 218, C₄₄ = 37.3, C₅₅ = 97.5 and C₆₆ = −11.9 GPa. Piezoelectric stress coefficients, with x along a and y in the plane of a and b: e₁₅ = 0.20, e₂₄ = 0.29, e₃₁ = 0.17, e₃₂ = 0.17 and e₃₃ = 0.55 C/m².", "The remaining notes are on the crystal's structure and ground state.", "The crystal lies 29 meV per atom above another structure of this formula, one from our own calculations in space group Pca2_1."]}, "run_times": {"this_property": ["r²SCAN+rVV10 finite-difference Γ-point phonons with their ground state (6 atoms, 144 k-points): 21 s on 16 vCPUs (Intel Xeon).", "r²SCAN DFPT permittivity and Born charges with their ground state (6 atoms, 144 k-points, further k-points of its own for the field's response): 27 s on 4 vCPUs (Intel Xeon).", "r²SCAN+rVV10 single point with Berry-phase polarisation, 7 runs (6 atoms, 320 k-points): 9 to 16 s each on 4 vCPUs (Intel Xeon), summing to 82 s.", "Together these used 13 vCPU-minutes."]}}